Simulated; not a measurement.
{"material": "amorphous SiO₂/largely crystalline HfO₂ with an oxide layer of 75% C and 25% Dy", "family": "dipole layers between amorphous silica and largely crystalline hafnia", "design": {"dopant": "Dy", "codopant": "C", "share": 75}, "added_cations_1e14_per_cm2": {"C": 5.44, "Dy": 1.81}, "method": "Learned potentials made this structure. NEP89 quenched the two films, and PET-MAD relaxed them, and then, with every mass set to 25 u, melted the middle of the stack at 5000 K, held it at 3200 K for 4.5 ps, cooled it to 1400 K in 9 ps and then to 100 K, and relaxed it. r²SCAN in our DFT code at 500 eV (PAW, Γ point, dipole correction) then relaxed it for up to 12 steps, towards 0.12 eV/Å. Atoms tagged 0 stayed where the potentials put them, and those tagged 2 moved as one body. The undoped stacks' and crystalline oxides' values were calculated beforehand in our DFT code, with the same PAW files. A threshold shift is the vacuum step of a blank, which is the same stack with a layer of HfO₂, less this stack's. The learned potential is poor for open 4f shells, so it melted Y in place of Dy, and only the DFT relaxation tells the two apart. There Dy is trivalent, with its 4f electrons held in the core, so their levels are left out of the gap. In trials with C alone, no chain of bonds joined the silica to the hafnia in 12 of 16 cells. The shift of such a cell is that of two separate faces with the oxide between them, and not of a bonded gate stack. About half of the carbon was free CO₂.", "check_against_measurements": "This method missed its check: for six elements, differences between mean shifts were 0.32 V off, where 0.25 was allowed and predicting no change gives 0.44. That supports a large change's direction, and not its size. The other quantities are unchecked. No measured shift was compared for C. Measured with Dy alone, in other stacks: about −0.25 V from a 1 nm cap, of which an unknown share reached the interface (Van Elshocht et al., Journal of Vacuum Science and Technology B 27, 209, 2009).", "limits": "There is no silicon channel, gate metal or fixed charge, and the layer was put at the interface by hand. The potentials have no explicit long-range electrostatics. PET-MAD's energies favour large dipoles more than r²SCAN's do, so it probably exaggerates differences between layers. The slab's free faces can set its gap. The melt's height is fixed by an assumed volume for each oxide, which the added thickness mostly repeats.", "note": "This is one small glass. Its step scatters from glass to glass by 0.6 to 1.2 V, depending on the layer, so only the mean of many is a prediction. A state's shares are as our DFT code divides it among the atoms, and another division would give other shares.", "caution": "Some of these results are doubtful; see the notes after them.", "zero_of_the_shifts": "The blank only adds HfO₂ to HfO₂, which should shift nothing, yet its vacuum step lies 0.26 ± 0.05 V from that of the stack with no layer, for an unknown cause. So the zero of these shifts is unsure by about that much, and those from the blank were mostly more negative than the measured ones.", "r2SCAN": {"vacuum_step_hafnia_less_silica_eV": 1.697, "slab_gap_eV": 2.62, "highest_filled_state_shares": {"Si": 0.0, "O": 0.95, "Hf": 0.05, "Dy": 0.0, "C": 0.0}, "lowest_empty_state_shares": {"Si": 0.3, "O": 0.7, "Hf": 0.0, "Dy": 0.0, "C": 0.0}, "threshold_shift_V": -3.609, "largest_force_left_eV_per_angstrom": 0.594, "dopants": {"C": {"effective_coordination_number": 2.35, "oxygen_bond_angstrom": 1.217, "share_of_its_oxygens_on_Si": 0.2, "share_of_its_oxygens_on_Hf": 0.2}, "Dy": {"effective_coordination_number": 5.17, "oxygen_bond_angstrom": 2.256, "share_of_its_oxygens_on_Si": 0.2, "share_of_its_oxygens_on_Hf": 0.5}}, "Si_O_Si_bridges": 45, "oxygens_on_one_Si": 5, "O_O_bonds": 0}, "structure_from_the_learned_potentials": {"cell_angstrom": [10.5, 10.5, 30.0], "elements": "Si Si O O O O Si Si O Si Si Si O O Si O O O O O Si Si Si O Si Si O O Si Si O Si O O O O O Si Si O O O O O O O O O O O Si O Si O O O Si O O O Si O O O O O O O O Si Si O O O O O O O O Hf Hf O Hf Hf O O Hf O O Hf Hf O O O Hf O O O O O O O Hf O O Hf Hf Hf Hf O O Hf Hf O O O Hf Hf O O O O O O Hf O O Hf Hf O O O O Hf O O Hf O O O Hf O Hf O Dy C O O O C O O O O O O Dy O O O O O O C C C C", "tags": "01010001011101111101010101100000111011110001101110110101101000011001101012222211222222211221121212121111111222211221222111212212121221111122111111111111111111111111111", "positions_angstrom": [[0.085, 1.847, 6.286], [1.055, 8.096, 9.249], [5.733, 1.923, 8.948], [10.385, 9.657, 12.527], [9.48, 2.924, 5.654], [9.494, 8.159, 6.226], [8.336, 3.964, 6.281], [1.315, 8.961, 12.285], [6.788, 7.422, 5.996], [2.743, 3.879, 11.052], [6.8, 2.121, 10.164], [3.938, 9.329, 13.314], [6.843, 3.628, 5.707], [2.577, 3.998, 14.304], [5.257, 7.636, 11.202], [1.976, 5.072, 10.214], [5.952, 6.192, 11.505], [9.327, 7.684, 13.766], [8.656, 5.58, 6.177], [6.289, 8.883, 11.112], [0.212, 9.227, 6.577], [0.382, 5.193, 10.145], [4.4, 2.756, 8.553], [1.579, 3.002, 11.772], [8.275, 7.118, 6.658], [8.715, 7.061, 9.759], [1.311, 8.652, 10.692], [4.267, 8.167, 5.214], [3.259, 9.254, 5.965], [3.869, 7.798, 8.333], [1.657, 8.867, 5.853], [5.261, 3.991, 5.968], [10.267, 5.337, 14.021], [8.058, 5.67, 10.16], [1.331, 7.55, 13.125], [4.216, 2.88, 5.343], [4.218, 7.978, 12.381], [6.479, 10.151, 12.107], [7.084, 5.05, 11.315], [3.659, 3.173, 9.935], [1.594, 2.156, 5.737], [10.28, 0.24, 6.09], [2.362, 7.375, 8.761], [4.657, 7.688, 9.713], [2.55, 9.912, 12.655], [8.092, 7.309, 8.278], [8.329, 1.86, 9.647], [3.629, 4.404, 12.298], [6.575, 3.623, 10.765], [3.715, 9.208, 7.535], [9.614, 4.614, 12.77], [8.856, 8.081, 11.007], [5.203, 6.975, 5.894], [8.003, 4.798, 12.637], [8.313, 3.641, 7.862], [7.816, 9.718, 12.926], [9.053, 8.757, 12.56], [0.012, 2.103, 7.887], [10.426, 6.725, 9.382], [4.516, 6.73, 7.333], [3.172, 1.799, 6.014], [5.078, 5.465, 5.268], [3.427, 1.845, 7.625], [10.304, 5.497, 11.589], [10.17, 3.91, 9.557], [3.462, 0.288, 5.457], [4.916, 3.97, 7.58], [5.194, 10.327, 13.057], [6.617, 1.031, 11.317], [9.313, 2.744, 8.755], [0.242, 6.881, 14.201], [0.502, 9.185, 8.195], [0.35, 2.698, 17.712], [4.228, 4.289, 22.973], [1.751, 2.534, 24.731], [4.56, 6.039, 24.784], [9.81, 2.532, 24.785], [1.751, 6.036, 24.731], [5.24, 4.249, 19.086], [9.348, 6.134, 19.571], [3.117, 9.536, 23.258], [7.0, 9.537, 24.729], [5.705, 7.785, 24.359], [0.454, 4.281, 24.36], [4.228, 0.787, 22.974], [1.7, 7.786, 22.772], [0.453, 7.782, 24.359], [2.834, 9.553, 21.157], [7.979, 0.665, 19.162], [0.456, 0.782, 24.36], [8.368, 9.535, 23.257], [8.023, 7.75, 19.188], [5.579, 6.024, 20.792], [9.48, 0.783, 22.973], [4.1, 2.496, 19.499], [6.95, 7.782, 22.772], [2.678, 3.986, 19.0], [1.751, 9.534, 24.731], [2.77, 7.936, 19.15], [7.002, 6.038, 24.732], [8.276, 4.309, 19.243], [2.777, 0.755, 19.185], [6.715, 4.282, 20.6], [3.387, 5.896, 17.309], [5.559, 2.539, 20.924], [1.426, 7.81, 20.644], [1.43, 4.358, 20.576], [3.116, 6.038, 23.258], [5.703, 0.785, 24.36], [4.559, 9.535, 24.784], [6.998, 2.534, 24.729], [4.066, 9.553, 19.554], [9.324, 9.478, 19.558], [9.811, 6.033, 24.782], [1.7, 4.285, 22.774], [5.536, 9.512, 20.954], [8.367, 2.532, 23.259], [8.367, 6.033, 23.257], [4.557, 2.538, 24.786], [0.312, 9.53, 21.003], [2.832, 2.549, 21.128], [0.143, 1.432, 11.1], [9.478, 4.281, 22.974], [8.079, 2.456, 21.058], [3.117, 2.537, 23.257], [6.95, 0.784, 22.773], [10.457, 0.613, 19.152], [5.702, 4.286, 24.361], [9.213, 2.312, 19.241], [6.947, 4.287, 22.775], [8.054, 6.045, 21.165], [1.7, 0.787, 22.773], [9.478, 7.784, 22.97], [6.633, 7.756, 20.64], [8.072, 9.515, 21.151], [2.847, 5.991, 20.941], [6.655, 0.778, 20.663], [8.761, 2.427, 17.114], [4.229, 7.787, 22.971], [9.81, 9.533, 24.784], [1.384, 0.823, 20.62], [0.258, 6.062, 21.057], [4.087, 6.09, 19.252], [5.241, 0.766, 19.112], [3.291, 7.091, 15.575], [9.586, 10.14, 16.259], [4.024, 5.675, 14.062], [3.752, 9.021, 14.844], [1.056, 6.843, 15.587], [3.361, 4.683, 13.65], [8.038, 6.496, 16.461], [5.231, 7.828, 19.037], [0.005, 7.833, 19.156], [0.292, 2.671, 20.579], [9.968, 3.021, 12.528], [4.039, 2.56, 16.906], [1.546, 4.557, 17.088], [10.204, 3.626, 15.827], [10.07, 0.23, 15.399], [5.904, 7.25, 15.966], [0.393, 5.078, 18.783], [5.566, 2.607, 15.162], [9.101, 9.491, 17.098], [4.814, 2.581, 16.032], [9.907, 2.909, 16.805], [0.379, 2.407, 11.74], [6.973, 6.867, 16.224]]}, "structure_after_r2SCAN": {"cell_angstrom": [10.5, 10.5, 30.0], "elements": "Si Si O O O O Si Si O Si Si Si O O Si O O O O O Si Si Si O Si Si O O Si Si O Si O O O O O Si Si O O O O O O O O O O O Si O Si O O O Si O O O Si O O O O O O O O Si Si O O O O O O O O Hf Hf O Hf Hf O O Hf O O Hf Hf O O O Hf O O O O O O O Hf O O Hf Hf Hf Hf O O Hf Hf O O O Hf Hf O O O O O O Hf O O Hf Hf O O O O Hf O O Hf O O O Hf O Hf O Dy C O O O C O O O O O O Dy O O O O O O C C C C", "tags": "01010001011101111101010101100000111011110001101110110101101000011001101012222211222222211221121212121111111222211221222111212212121221111122111111111111111111111111111", "positions_angstrom": [[0.085, 1.847, 6.286], [1.077, 8.126, 9.276], [5.733, 1.923, 8.948], [10.387, 9.705, 12.488], [9.48, 2.924, 5.654], [9.494, 8.159, 6.226], [8.336, 3.964, 6.281], [1.299, 8.964, 12.258], [6.788, 7.422, 5.996], [2.713, 3.905, 11.02], [6.787, 2.128, 10.176], [3.934, 9.159, 13.409], [6.843, 3.628, 5.707], [2.132, 3.82, 14.06], [5.247, 7.616, 11.202], [1.928, 5.081, 10.171], [5.982, 6.186, 11.502], [9.171, 7.672, 13.545], [8.656, 5.58, 6.177], [6.245, 8.891, 11.12], [0.212, 9.227, 6.577], [0.337, 5.186, 10.219], [4.4, 2.756, 8.553], [1.567, 2.885, 11.543], [8.275, 7.118, 6.658], [8.72, 7.114, 9.761], [1.396, 8.826, 10.634], [4.267, 8.167, 5.214], [3.259, 9.254, 5.965], [3.869, 7.798, 8.333], [1.657, 8.867, 5.853], [5.261, 3.991, 5.968], [10.244, 5.405, 14.157], [8.122, 5.724, 10.227], [1.152, 7.466, 12.858], [4.216, 2.88, 5.343], [4.196, 7.898, 12.36], [6.398, 10.165, 12.123], [7.129, 5.057, 11.348], [3.688, 3.242, 9.915], [1.594, 2.156, 5.737], [10.28, 0.24, 6.09], [2.362, 7.375, 8.761], [4.679, 7.66, 9.69], [2.545, 9.806, 12.797], [8.092, 7.309, 8.278], [8.3, 1.852, 9.618], [3.473, 4.479, 12.315], [6.626, 3.65, 10.734], [3.715, 9.208, 7.535], [9.615, 4.558, 12.926], [8.842, 8.243, 10.884], [5.203, 6.975, 5.894], [8.014, 4.752, 12.674], [8.313, 3.641, 7.862], [7.811, 9.84, 12.84], [9.022, 8.866, 12.459], [0.012, 2.103, 7.887], [10.437, 6.756, 9.469], [4.516, 6.73, 7.333], [3.172, 1.799, 6.014], [5.078, 5.465, 5.268], [3.427, 1.845, 7.625], [10.31, 5.391, 11.69], [10.127, 3.931, 9.554], [3.462, 0.288, 5.457], [4.916, 3.97, 7.58], [5.149, 10.228, 13.117], [6.494, 1.054, 11.317], [9.313, 2.744, 8.755], [0.118, 7.033, 14.087], [0.502, 9.185, 8.195], [-0.792, 2.103, 16.959], [2.799, 3.632, 22.296], [0.323, 1.876, 24.054], [3.132, 5.382, 24.108], [8.382, 1.874, 24.108], [0.323, 5.379, 24.054], [3.968, 3.519, 18.456], [8.018, 5.477, 18.842], [1.689, 8.878, 22.581], [5.572, 8.88, 24.052], [4.277, 7.128, 23.682], [-0.975, 3.624, 23.683], [2.799, 0.13, 22.297], [0.271, 7.129, 22.095], [-0.976, 7.125, 23.682], [1.414, 8.895, 20.47], [6.644, 0.052, 18.434], [-0.972, 0.125, 23.683], [6.94, 8.877, 22.58], [6.665, 7.112, 18.467], [4.212, 5.4, 20.092], [8.052, 0.126, 22.296], [2.76, 1.826, 18.924], [5.522, 7.125, 22.095], [1.435, 3.457, 18.47], [0.323, 8.877, 24.054], [1.453, 7.231, 18.494], [5.573, 5.38, 24.055], [6.956, 3.648, 18.544], [1.426, 0.103, 18.536], [5.41, 3.6, 19.935], [2.324, 5.141, 16.729], [4.179, 1.858, 20.324], [0.046, 7.155, 19.976], [0.021, 3.724, 19.947], [1.688, 5.381, 22.581], [4.274, 0.128, 23.683], [3.131, 8.878, 24.107], [5.569, 1.877, 24.052], [2.681, 8.918, 18.915], [7.973, 8.844, 18.869], [8.382, 5.375, 24.105], [0.272, 3.628, 22.098], [4.148, 8.823, 20.245], [6.938, 1.875, 22.582], [6.939, 5.376, 22.58], [3.129, 1.881, 24.109], [-1.093, 8.893, 20.314], [1.405, 1.874, 20.462], [-0.057, 1.438, 11.087], [8.049, 3.624, 22.297], [6.694, 1.812, 20.334], [1.689, 1.88, 22.58], [5.521, 0.127, 22.096], [9.123, -0.026, 18.414], [4.274, 3.629, 23.684], [7.886, 1.686, 18.484], [5.519, 3.629, 22.098], [6.672, 5.396, 20.44], [0.272, 0.13, 22.096], [8.05, 7.127, 22.293], [5.283, 7.109, 19.93], [6.669, 8.869, 20.434], [1.429, 5.356, 20.348], [5.312, 0.122, 19.972], [7.622, 2.0, 16.315], [2.8, 7.13, 22.294], [8.382, 8.875, 24.107], [-0.002, 0.177, 19.945], [-1.153, 5.407, 20.38], [2.72, 5.298, 18.715], [3.888, 0.126, 18.456], [2.884, 7.07, 16.001], [8.807, 9.554, 15.835], [3.265, 5.769, 14.138], [3.797, 8.749, 14.904], [0.78, 7.44, 15.441], [2.884, 4.702, 13.639], [7.608, 5.605, 16.305], [3.858, 7.201, 18.155], [-1.342, 7.193, 18.48], [-1.101, 2.03, 19.849], [10.085, 3.006, 12.637], [2.515, 1.977, 16.341], [0.48, 3.978, 16.47], [9.168, 3.18, 15.112], [9.517, -0.282, 15.214], [5.452, 6.293, 15.805], [-0.87, 4.455, 18.092], [4.427, 2.106, 15.021], [8.07, 8.846, 16.41], [3.485, 2.056, 15.675], [8.808, 2.417, 16.07], [0.342, 2.386, 11.708], [6.523, 5.962, 16.082]]}, "notes_on_the_results": {"known_limit": "Where our DFT code holds a lanthanide's 4f shell in the core, it uses pslibrary's PAW files with an added f projector. That projector was set by agreement with VASP, so a repeat in VASP isn't wholly independent. "}, "run_times": ["melt and quench of 2 cells with the learned potential PET-MAD, 64 runs (167 atoms): 2,157 to 5,094 s each on 4 vCPUs (AMD EPYC, Intel Xeon).", "r²SCAN relaxation in our DFT code, 122 runs (167 atoms): 182 to 1,385 s each on 16 vCPUs (AMD EPYC, Intel Xeon).", "HSE06 single point in our DFT code, 4 runs (167 atoms): 470 to 719 s each on 16 vCPUs (AMD EPYC).", "r²SCAN relaxation in our DFT code (167 atoms): 643 s on 16 vCPUs (AMD EPYC)."]}